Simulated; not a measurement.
{"formula": "La2RhCuAs2O2", "space_group": "P-4m2", "property": "orbital make-up of the electronic states", "method": {"name": "r²SCAN, with Löwdin's projections of the states", "program": "our DFT code", "known_error": "In our tests on 61 crystals, our DFT code and VASP agreed within 0.05 eV on a centre and 1 point on a share nine times in ten, but another choice of orbitals often changes a share by 10 to 60% of itself, and typically moves a centre by 0.1 eV, or by 0.3 for an early metal's d and 0.7 for a metal's p."}, "notes": ["Our DFT code projects the states on free atoms' orbitals, made orthogonal by Löwdin's method, and our own script averages over energy, so counts and shares are approximate.", "A shell's centre is the mean energy of the middle 80% of its filled states, over all its element's atoms, and its marks are the means around their 10% and 90% points. Its count includes its share of the bonds, so a formally empty shell has one too.", "What a shell has below the lowest energy that is counted, as in the 2s bands of N, O and F, is left out, so its count can be short.", "Energies are from the Fermi level, and states are counted down to −12 eV, or −17 for As 4s. A shell may have gaps between its marks, so its centre is a mean and needn't be a level. Weight in a distant band can pull a mark far out, and the centre too.", "Densities of states are of both spins, and are converged to about 5%, except beside narrow peaks and in dips. Those at the Fermi level are averaged over about 0.1 eV, so beside a steep edge they take in its tail.", "The rest of the states lies in shells that aren't named, such as most elements' outer s, or in no orbital, as between the atoms. Most metals' empty p shells aren't projected on, so their neighbours' counts and shares take in part of that weight.", "The d shell of La is wide enough to take in part of the neighbours' states, so its weight in the filled states and at the Fermi level can be too high.", "The f shell of La is empty in the free atom, so its count is mixed in from other states, and its weight in the filled states and at the Fermi level depends much on the projection.", "The remaining notes are on the crystal's structure and ground state.", "r²SCAN binds monovalent Cu in oxides too weakly against divalent Cu and the metal, by about 0.1 eV for each Cu atom in our test against measurement. So it makes Cu₂O unstable against CuO and Cu, though the real one is stable."], "structure": {"cell": {"a": 4.149, "c": 8.467}, "sites": [["La", "2g", 0, 0.5, 0.3595], ["Rh", "1a", 0, 0, 0], ["Cu", "1b", 0.5, 0.5, 0], ["As", "2g", 0, 0.5, 0.851], ["O", "1c", 0.5, 0.5, 0.5], ["O", "1d", 0, 0, 0.5]], "relaxed_in": "r²SCAN", "starting_structure": "a calculated one from the Open Quantum Materials Database"}, "values": {"filled_shells": {"La 5d": {"electrons_per_atom": 1.4, "centre_eV": -4.2, "lower_mark_eV": -6.2, "upper_mark_eV": -1.5}, "La 4f": {"electrons_per_atom": 0.2, "centre_eV": -3.32, "lower_mark_eV": -4.7, "upper_mark_eV": -0.7}, "Rh 4d": {"electrons_per_atom": 8.3, "centre_eV": -2.97, "lower_mark_eV": -5.1, "upper_mark_eV": -0.8}, "Cu 3d": {"electrons_per_atom": 9.7, "centre_eV": -3.41, "lower_mark_eV": -4.6, "upper_mark_eV": -2.2}, "As 4s": {"electrons_per_atom": 1.6, "centre_eV": -11.68, "lower_mark_eV": -12.3, "upper_mark_eV": -7.5}, "As 4p": {"electrons_per_atom": 3.7, "centre_eV": -3.67, "lower_mark_eV": -5.5, "upper_mark_eV": -0.7}, "O 2p": {"electrons_per_atom": 4.7, "centre_eV": -4.07, "lower_mark_eV": -4.9, "upper_mark_eV": -3.2}}, "states_at_the_fermi_level_per_eV_per_atom": 0.39, "mean_states_per_eV_per_atom_in_ranges_from_the_fermi_level": {"−1.5 to 0 eV": 0.35, "−0.3 to 0 eV": 0.39, "0 to 0.3 eV": 0.37, "0 to 1.5 eV": 0.31}, "shares_at_the_fermi_level_percent": {"As 4p": 39, "Rh 4d": 29, "La 5d": 9, "Cu 3d": 9, "La 4f": 4, "O 2p": 2, "As 4s": 1, "the rest": 6}, "states_at_the_fermi_level_per_eV_per_atom_of_its_element": {"La 5d": 0.15, "La 4f": 0.057, "Rh 4d": 0.92, "Cu 3d": 0.27, "As 4s": 0.023, "As 4p": 0.62, "O 2p": 0.038}}, "ground_state": {"method": "r²SCAN", "program": "our DFT code", "energy_above_hull_meV_per_atom": 27, "magnetic_order": "none"}, "notes_on_the_results": {"notes": ["Within 1.5 eV of the Fermi level the density of states, per eV and atom and averaged over about 0.1 eV, is highest (0.51) at +0.85 eV. It stays above half of that from −1.18 to +1.13 eV. Within 1.5 eV of the Fermi level it is lowest (0.10) at the upper end of that range."]}, "run_times": {"this_property": ["Our DFT code, r²SCAN single point with density of states (8 atoms, 405 k-points, 2,048-point k-mesh for the density of states): 24 s on 16 vCPUs (AMD EPYC)."]}}